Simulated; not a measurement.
{"formula": "TiPd8Al2", "space_group": "C2/m", "property": "electric field gradients and quadrupole couplings", "method": {"name": "r²SCAN", "program": "our DFT code", "known_error": "In our tests on 74 crystals, 83 quadrupole couplings of various elements lay typically 10% from the measured ones, and within 25% four times in five, though small ones can be far off."}, "notes": ["The gradients are for atoms at rest. Vzz is the tensor's principal value of largest size. A coupling is the size of eQVzz/h, for the isotope's tabulated quadrupole moment Q (Stone, IAEA, INDC(NDS)-0833, 2021). A site's number counts its element's sites in the structure's order."], "caution": "Some of these results are doubtful; see the notes after them.", "values": {"sites": {"Ti": {"Vzz_1e21_V_per_m2": -1.61, "asymmetry": 0.43, "isotope": "49Ti", "quadrupole_coupling_size_MHz": 9.59, "highest_NQR_line_MHz": 2.02}, "Pd1": {"Vzz_1e21_V_per_m2": 4.16, "asymmetry": 0.44, "isotope": "105Pd", "quadrupole_coupling_size_MHz": 66.5, "highest_NQR_line_MHz": 19.3}, "Pd2": {"Vzz_1e21_V_per_m2": 4.08, "asymmetry": 0.97, "isotope": "105Pd", "quadrupole_coupling_size_MHz": 65.1, "highest_NQR_line_MHz": 17.3}, "Pd3": {"Vzz_1e21_V_per_m2": -6.99, "asymmetry": 0.73, "isotope": "105Pd", "quadrupole_coupling_size_MHz": 112, "highest_NQR_line_MHz": 30.9}, "Pd4": {"Vzz_1e21_V_per_m2": -4.18, "asymmetry": 0.85, "isotope": "105Pd", "quadrupole_coupling_size_MHz": 66.7, "highest_NQR_line_MHz": 18.1}, "Al": {"Vzz_1e21_V_per_m2": -1.09, "asymmetry": 0.72, "Vzz_axis": "at 19° to its shortest bond (to Pd)", "isotope": "27Al", "quadrupole_coupling_size_MHz": 3.88, "highest_NQR_line_MHz": 1.07}}}, "structure": {"cell": {"a": 13.556, "b": 4.063, "c": 6.259, "beta": 110.58}, "sites": [["Ti", "2a", 0, 0, 0], ["Pd", "4i", 0.1071, 0, 0.4614], ["Pd", "4i", 0.1768, 0, 0.9304], ["Pd", "4i", 0.3486, 0, 0.791], ["Pd", "4i", 0.4606, 0, 0.269], ["Al", "4i", 0.2841, 0, 0.346]], "relaxed_in": "r²SCAN", "starting_structure": "a calculated one from the Alexandria database"}, "ground_state": {"method": "r²SCAN", "program": "our DFT code", "energy_above_hull_meV_per_atom": 62, "magnetic_order": "none"}, "notes_on_the_results": {"notes": ["By Löwdin's projections, Al's p orbital along the axis of Vzz holds 0.79 electrons, and the two across it 0.71 each on average. These counts move charge from anions to cations, so they compare only between sites with like neighbours, and to about 0.03 electron. In our tests an imbalance of under 0.2 electron followed the gradient poorly.", "The gradient at Pd1, Pd2, Pd3 and Pd4 is what is left of large parts that cancel. In our repeats of gradients over 0.3 × 10²¹ V/m² that passed our other checks, our DFT code's and VASP's sizes differed by over a quarter at 3 of 36 sites of Pd and 12 of 55 of Pt.", "At Ti, Pd1, Pd2, Pd3 and Pd4, a coarser mesh of k-points may change the gradient by up to a quarter, or by 0.04 × 10²¹ V/m² where it is small.", "Where the asymmetry is near 1, Vzz's sign and axis say little."]}, "run_times": {"this_property": ["Our DFT code, r²SCAN single point with electric field gradients, 2 runs (11 atoms): 21 s (576 k-points) and 36 s (1,250 k-points) on 16 vCPUs (Intel Xeon).", "Our DFT code, r²SCAN single point (11 atoms, 560 k-points): 19 s on 16 vCPUs (Intel Xeon).", "Together these used 20 vCPU-minutes."]}}